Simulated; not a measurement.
{"formula": "Cs2Li3FeO4", "space_group": "Ibam", "property": "band gap", "method": {"name": "HSE06, without phonons or spin–orbit coupling", "program": "dft", "known_error": "In our tests on 44 magnetic insulators of 3d metals, HSE06 missed the measured gap, mostly an edge of absorption, by 0.7 eV on average, and was usually too wide."}, "notes": ["Whether the gap is direct is judged in the zone of the magnetic cell, which is twice as large as the crystal's primitive cell and folds its bands.", "Excitations within a partly filled d shell can absorb light far below this gap.", "The remaining notes are on the crystal's structure and ground state.", "r²SCAN+U can choose the wrong magnetic order, or give one to a crystal that really has none."], "values": {"band_gap_eV": 3.88, "gap_type": "indirect, but nearly direct", "least_direct_gap_eV": 3.9, "sizes_of_the_largest_moments_within_atomic_spheres_μB": {"Fe": 3.74, "O": 0.19}}, "structure": {"cell": {"a": 5.04, "b": 10.021, "c": 11.886}, "sites": [["Cs", "8j", 0.2392, 0.1277, 0], ["Li", "4a", 0, 0, 0.25], ["Li", "8g", 0, 0.241, 0.25], ["Fe", "4b", 0.5, 0, 0.25], ["O", "16k", 0.2362, 0.381, 0.1759]], "relaxed_in": "r²SCAN+U (U = 2.5 eV on Fe)", "starting_structure": "a guess, made by putting other elements into another crystal's structure, and relaxing or resizing it with learned potentials"}, "ground_state": {"method": "r²SCAN+U", "program": "dft", "energy_above_hull_meV_per_atom": 0, "band_gap_eV": 2.79, "magnetic_order": "antiferromagnetic"}, "run_times": {"this_property": ["HSE06 single point with band energies (40 atoms, 12 k-points, bands at 5 k-points, spin-polarised): 47 s on 16 vCPUs (AMD EPYC)."]}}